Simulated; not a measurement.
{"formula": "Ir2NiGa", "space_group": "P4/mmm", "property": "orbital make-up of the electronic states", "method": {"name": "r²SCAN, with Löwdin's projections of the states", "program": "our DFT code", "known_error": "In our tests on 61 crystals, our DFT code and VASP agreed within 0.05 eV on a centre and 1 point on a share nine times in ten, but another choice of orbitals often changes a share by 10 to 60% of itself, and typically moves a centre by 0.1 eV, or by 0.3 for an early metal's d and 0.7 for a metal's p."}, "notes": ["Our DFT code projects the states on free atoms' orbitals, made orthogonal by Löwdin's method, and our own script averages over energy, so counts and shares are approximate.", "A shell's centre is the mean energy of the middle 80% of its filled states, over all its element's atoms, and its marks are the means around their 10% and 90% points. Its count includes its share of the bonds, so a formally empty shell has one too.", "Energies are from the Fermi level, and states are counted down to −12 eV, or −17 for Ga 4s and Ga 4p. A shell may have gaps between its marks, so its centre is a mean and needn't be a level. Weight in a distant band can pull a mark far out, and the centre too.", "Densities of states are of both spins, and are converged to about 5%, except beside narrow peaks and in dips. Those at the Fermi level are averaged over about 0.1 eV, so beside a steep edge they take in its tail.", "The rest of the states lies in shells that aren't named, such as most elements' outer s, or in no orbital, as between the atoms. Most metals' empty p shells aren't projected on, so their neighbours' counts and shares take in part of that weight.", "These states are calculated without spin–orbit coupling, which would split Ir 5d."], "caution": "The crystal's structure or ground state is in some doubt; see the notes after the results.", "structure": {"cell": {"a": 4.2, "c": 2.974}, "sites": [["Ir", "2e", 0, 0.5, 0.5], ["Ni", "1a", 0, 0, 0], ["Ga", "1c", 0.5, 0.5, 0]], "relaxed_in": "r²SCAN", "starting_structure": "a calculated one from the Alexandria database"}, "values": {"filled_shells": {"Ir 5d": {"electrons_per_atom": 8.1, "centre_eV": -3.4, "lower_mark_eV": -6.0, "upper_mark_eV": -1.1}, "Ni 3d": {"electrons_per_atom": 8.7, "centre_eV": -2.42, "lower_mark_eV": -4.7, "upper_mark_eV": -1.0}, "Ga 4s": {"electrons_per_atom": 1.1, "centre_eV": -8.4, "lower_mark_eV": -10.7, "upper_mark_eV": -3.4}, "Ga 4p": {"electrons_per_atom": 2.3, "centre_eV": -5.17, "lower_mark_eV": -8.6, "upper_mark_eV": -2.0}}, "states_at_the_fermi_level_per_eV_per_atom": 0.57, "mean_states_per_eV_per_atom_in_ranges_from_the_fermi_level": {"−1.5 to 0 eV": 0.97, "−0.3 to 0 eV": 0.43, "0 to 0.3 eV": 0.84, "0 to 1.5 eV": 0.57}, "shares_at_the_fermi_level_percent": {"Ir 5d": 54, "Ni 3d": 39, "Ga 4p": 2, "Ga 4s": 1, "the rest": 4}, "states_at_the_fermi_level_per_eV_per_atom_of_its_element": {"Ir 5d": 0.61, "Ni 3d": 0.89, "Ga 4s": 0.017, "Ga 4p": 0.043}}, "ground_state": {"method": "r²SCAN", "program": "our DFT code", "energy_above_hull_meV_per_atom": 18, "magnetic_order": "antiferromagnetic"}, "notes_on_the_results": {"notes": ["Within 1.5 eV of the Fermi level the density of states, per eV and atom and averaged over about 0.1 eV, is highest (2.41) at −1.45 eV. It stays above half of that from −2.12 to −0.98 eV, which reaches beyond those 1.5 eV. Within 1.5 eV of the Fermi level it is lowest (0.21) at +0.85 eV.", "The remaining notes are on the crystal's structure and ground state.", "Only some starts reach its moments, and DFT often gives such a metal moments that the real one lacks, so this one's may not be real."]}, "run_times": {"this_property": ["Our DFT code, r²SCAN single point with density of states (8 atoms, 432 k-points, 2,662-point k-mesh for the density of states, spin-polarised): 40 s on 16 vCPUs (AMD EPYC)."]}}